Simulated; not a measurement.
{"film": "NbSi2", "face": "NbSi₂(10-12)", "precursor": "NbCl5", "co_reactants": ["SiHCl3", "H2"], "about": "A calculated cycle of thermal atomic layer deposition (ALD), in growth on one face of the film itself, so it says nothing of nucleation on another material. Its values are calculated, and use a measurement only where they say so. The precursor and the process may never have been tried, and volatility wasn't calculated. * marks an adsorbed species, (g) a gas and (s) a solid. Formulas show which atoms are joined, and no multiple bonds.", "caveat": "In rev-vdW-DF2's tests of this slab with Cl, CO and an adatom, a finer k-mesh than the energies' moved an energy of adsorption by up to 0.006 eV (0.5%), a wider cell (where the site was the same) by 0.01 eV (1.0%), and more held layers by 0.03 eV (2.5%), where the percentages are of those energies' mean size.", "series": ["Thermal ALD on NbSi₂(10-12) with SiHCl3 and then H2, in which the metal's precursor changes", "Thermal ALD on NbSi₂(10-12) from NbCl5, in which the co-reactant changes", "Thermal ALD from NbCl5 and SiHCl3 and then H2, in which the film or its face changes"], "conditions": "NbCl5 at 10 Pa for 2 s, then SiHCl3 at 100 Pa for 10 s, then H2 at 100 Pa for 10 s, each followed by 5 s in vacuum.", "method": {"slab": "The slab was cut from the crystal at rev-vdW-DF2's lattice (a = 4.810, c = 6.607 Å), and is 7.6 Å thick, with its lowest 52% of atoms held and Si outermost. In rev-vdW-DF2 it had the lowest surface energy, by only 1 to 3%, of 24 endings of 6 low-index faces that aren't polar, each in its smallest cell, at chemical potentials midway between those of the film's equilibria with its two neighbouring solids.", "dft": "Plane-wave PAW DFT in our DFT code. Each adsorbed fragment and each step was calculated alone on a slab about 11 to 14 Å wide. Learned potentials proposed poses and paths, and rev-vdW-DF2 gave the structures and the adsorbates' harmonic vibrations. r²SCAN+rVV10, optB88-vdW and RPBE are single points on those. optB88-vdW is close kin to rev-vdW-DF2, so their agreement shows little. RPBE has no dispersion, and can leave a molecule unbound on those structures, which acts as a false barrier to its landing, so its kinetics means little for bulky precursors.", "network": "The steps were listed by rule: the loss of each ligand, the scissions of small fragments, chosen transfers of H and of ligands, and the ways to volatile products. A step outside that list may be faster. A metal complex or silane that any of our cycles doses is taken only in the pose in which it lands, even where a step makes it on the face. Some have a form that is lower by 0.2 to about 2 eV, so such a step can be far too slow.", "rates": "Harmonic transition-state theory, on the adsorbates' own modes less a saddle's lowest, with those under 50 cm⁻¹ raised to that, and ideal gases with their full entropy. There's no tunnelling, and equivalent paths count once. Diffusion and a molecule's landing in its adsorbed state are assumed to have no barrier. An atom joins or leaves a solid, with no barrier, as a bare adatom. On a flat face a lone one usually lies well above the solid, so the last ligand may leave more easily at a real step or island. A metal atom can also do so with one of the face's O, as at a kink, and in a further run with one halogen. Either can give etching, which may or may not be real. Where DFT's layers of a compound film's own elements, or of Al or Zn, gather into islands, atoms also pass straight between those and the solids, which can speed etching as well as growth, though a step's values are a lone adatom's. Other atoms first have to leave theirs.", "simulation": "Our own mean-field rate equations, with 15 sites a nm² and nothing fitted to measurements, ran from the clean face for up to 100 cycles. Residues can go on building up for thousands, so even a growth that isn't marked as still changing may later fall, or stop. By-products never return, one with a metal, Si or B but no C or H leaves no faster than its vapour pressure in that functional allows (where it isn't also a reactant, and the calculated solids and 100 Pa of O2 can make it up; RPBE's is often many powers of ten above the others', and can give false etching), and the face keeps its structure. In a cycle, residues stay on top and block the face, and a solid that their chemical potentials favour is only noted. The precursor was also run by itself, on the steps that all its cycles on this face share, and once more with its metal's carbides, nitrides, oxides and phosphides free to grow and one atomic layer of the film within reach. Any carbon of its own can also become graphite, with no barrier, in a third such run, and in no other. In those three its own O, and its N except on a nitride, are crowded as its other fragments are. No other solid has a surface of its own, so the model can miss the growth of an oxide that ends a real window. The cycles ended sooner only where they repeated exactly, or were very slow to integrate. Any others are marked as still changing if their deposit varied by over 5% plus 0.005 atoms a nm² in the last 30, unless they swing. A swing's mean can depend on the time steps. The metal and each calculated compound of the film's two elements can grow, with no barrier to nucleation or to mixing, though a bare metal atom reaches a compound only through its pure solid, and one atomic layer of the earlier film can react in each cycle, or in the whole of a reactant's run by itself. Many windows rest on that depth. Si or B that nothing takes up stays adsorbed, so its dose limits itself by assumption. Bare foreign adatoms that are under 1e-20 a site name no solid, unless the face also holds islands of them, or bare carbon chains.", "crowding": "A fragment's binding weakens as in DFT's layers of it, or of one with the same two or more atoms other than H, and steeply beyond the densest, which a small cell can make too sharp for a large ligand. Any other, and NH3, is raised by the layer's spreading pressure times its van der Waals footprint, and if it's volatile by at most its binding. Any attraction in DFT's layers is left out, unless single atoms gather into islands. A gas with a calculated vapour pressure counts as volatile above 1e-4 Pa, a sharp switch that can itself start or stop the growth. Only this cycle's own layers lend their curves, so another cycle on this face may crowd the same fragment differently. A molecule that may lie on top of the layer takes almost no room, so one that evaporates slowly can pile up past a layer. A metal complex's saddle is raised as its reactants are, and any other by the mean of its two sides. There are no hydrogen bonds between unlike species, so NH3 and H2O are hindered too much. In 5678 of our rev-vdW-DF2 calculations of a fragment or a saddle in a layer of another, made after this rule was chosen, the mean rise was 0.52 eV, and 0.80 eV by this rule, whose mean error was 0.50 eV (77% of the rises' mean size). 40% of those layers were of O, CO, Cl or F, and 75% on pure metals. A full layer can jam, since a step's products need their whole size in it, which can give a false lack of growth. Growth can be very sensitive to those sizes: making one residue 7% smaller cut one cycle's a hundredfold, and giving fragments that differ only in H their own sizes, in place of one, moved some onsets by over 200 K, in several functionals alike. The model also assumes that H crowds only H, that bare metal atoms crowd only each other, that a co-reactant's own O, N, halogen, Si, B, Al or Zn species crowd only each other (but for O beside a halide or oxide precursor), and that all the rest crowd each other. In DFT's layers those groups do crowd each other. The assumption stands in for a real layer's defects and for reactions on top of it, so the groups' amounts can add up to more than a real face holds. One further run has a single group."}, "checks_against_measurements": ["This model missed our pass mark against published processes (70% of each outcome right, and temperatures within 50 K, better than guessing their median and 75% in order). So did an earlier version, whose cases guided its changes. It ran at its own doses, on flat faces, and is fitted to no case, but wasn't built blind to any. Growth counted, self-limited or not, at any temperature that the paper tried, unless one foreign solid stayed favoured. The figures are rev-vdW-DF2's. Its new cases are too few for a pass. Of 6 processes that grew the metal, it grew it in 3, but all of those are just old cases with one more dose. In 6 that grew an oxide or a nitride, it grew no metal, but nothing else either. For 7 precursors, its temperatures of decomposition were a mean 219 K from the published ones (42% of the absolute temperature; +162 K with its sign), or 120 K (23%; +40 K) if their carbon can become graphite, against 85 K for guessing their median. Many of the published ones are only upper bounds, and one is disputed. On the old cases, which are no test of the changes, it grew the metal in 19 of the 24 that did (RPBE in 4, and rev-vdW-DF2 in 2 if every adsorbate crowds every other), and wrongly in 3 of the 11 that didn't. It was off by 78 K (16%; +58 K) in 18 lowest reported temperatures of growth, against 47 K for guessing, and by 267 K (50%; +255 K) in 8 of decomposition, or 126 K (24%; +37 K) with graphite, against 86 K. Temperatures outside 50 to 650 °C count as those ends, and without graphite 9 of the 15 precursors didn't decompose below 650 °C. Most of the processes that grew the metal burn the ligands of Ru, Rh or Ir, and none confirms the model's growth from a chloride, or of a silicide or an aluminide.", "Against the tabulated enthalpies of 26 whole reactions of 12 precursors (halides, carbonyls and RuO₄), for each molecule of precursor, the mean absolute error was 1.57 eV (47% of the mean size) in rev-vdW-DF2, 1.59 (47%) in r²SCAN+rVV10, 1.94 (57%) in optB88-vdW and 1.76 (52%) in RPBE. Every one was too far uphill in every method, so the methods' spread doesn't show this error. VASP repeated three of them in all but RPBE, and was a further 0.05 to 0.36 eV uphill (2% to 13% of the error). In rev-vdW-DF2, 93 differences between them of over 0.3 eV (5.1 on average) were 15% off, and 95% had the right sign. So rev-vdW-DF2 missed our pass mark (0.5 eV and 15%). For 3 that burn two precursors' ligands, the mean absolute error was 5.53 eV (8.9% of the mean size) in rev-vdW-DF2, 4.46 (7.1%) in r²SCAN+rVV10, 5.67 (9.1%) in optB88-vdW and 4.88 (7.8%) in RPBE. So rev-vdW-DF2 missed our pass mark (the same).", "Against 15 barriers of small molecules on Ru, Rh, Ir and NiAl, derived from measurements (three are those of functionals that match molecular beams, one of them RPBE), the mean absolute error was 0.41 eV (46% of the mean size) in rev-vdW-DF2, 0.50 (55%) in r²SCAN+rVV10, 0.35 (39%) in optB88-vdW and 0.16 (18%) in RPBE. On average rev-vdW-DF2 put the 7 from the gas 0.56 eV (77%) too low, the 5 splittings on the surface 0.29 eV (31%) too low and the 3 recombinations 0.28 eV (22%) too high. In rev-vdW-DF2, 29 differences between them of over 0.2 eV (0.87 on average) were 58% off, and 86% had the right sign. So rev-vdW-DF2 missed our pass mark (0.2 eV and 25%, with differences under 50% off and 85% right in sign). RPBE met it. Trends between faces are barely tested. No measured case had a halogen, a precursor or a large ligand, or was on Mo or a silicide.", "Against 9 binding energies of H, O and small molecules on Ru, Rh and Ir, derived from measurements, the mean absolute error was 0.33 eV (29% of the mean size) in rev-vdW-DF2, 0.49 (43%) in r²SCAN+rVV10, 0.33 (29%) in optB88-vdW and 0.29 (25%) in RPBE. In rev-vdW-DF2, all of them were too strong. RPBE's error is mostly that of NH₃ and two alkanes, which it binds too weakly or not at all. In rev-vdW-DF2, 7 differences between them of over 0.2 eV (0.61 on average) were 25% off, and 100% had the right sign. So rev-vdW-DF2 missed our pass mark (0.2 eV and 25%, with differences under 50% off and 85% right in sign). Trends between faces are barely tested. No measured case had a halogen, a precursor or a large ligand, or was on Mo or a compound."], "this_network": {"fragments": 26, "steps": {"with a saddle": 33, "with an estimated top": 1, "dropped, since a fragment of theirs falls apart by itself": 1}, "layers": 7}, "how_steps_are_given": "Each functional's list is the reaction energy and the barrier (electronic, in eV), and log10 of the rate constant per second at 200, 300 and 400 °C. All are for the bare face, and count from reactants that lie apart, so crowding changes them. A rate is the constant times each reactant's coverage, and a landing's is for one site at its dose's pressure. The bonds and the prefactor are rev-vdW-DF2's, and the prefactor goes with the electronic barrier at 300 °C. The lists of fastest steps rank only scissions, chosen transfers and desorption, and not additions or most other reverse steps, which may be faster.", "cycle": {"simulation": "rev-vdW-DF2's at 400 °C", "outcome": "etching; a dose converts or removes nearly all of the main solid within reach, so the amounts may depend on that assumed depth", "route": "A closed route for one unit of film, which doesn't run at any useful rate. It's pieced together from the commonest steps in any of that simulation's cycles, with a preference for taking up a co-reactant and for ordinary by-products.", "net": {"reaction": "NbCl5(g) + 11/2 SiHCl3(g) + H2(g) → NbSi2(s) + 7/2 SiCl4(g) + 15/2 HCl(g)", "electronic energy, and free energy at 200, 300 and 400 °C with each gas at 1 bar, in eV": {"rev-vdW-DF2": [3.76, 1.84, 1.46, 1.08], "r²SCAN+rVV10": [4.01, 2.1, 1.72, 1.34], "optB88-vdW": [4.58, 2.66, 2.28, 1.91], "RPBE": [3.84, 1.93, 1.55, 1.17]}, "agreement": "The functionals agree on the sign at 300 °C, where they differ by up to 0.82 eV, or 47% of its mean size.", "by_other_methods": {"about": "Enthalpy at 298 K, partly from measurement. The gases and the solid's free atoms are in each method, in Gaussians, with rev-vdW-DF2's vibrations. The atoms condense by their elements' measured enthalpies of sublimation (CRC Handbook, 2000), and a compound forms from its elements in rev-vdW-DF2. It has no spin–orbit coupling, whose lowering of a heavy atom would put deposition further downhill. No rate or simulation uses it. Against the tabulated enthalpies of 12 reductions of gaseous halides and oxides by H₂, the mean absolute error was 0.46 eV (20% of the mean size) in ωB97M-V, 0.55 (23%) in ωB97M(2) and 0.35 (15%) in CCSD(T). So ωB97M-V missed our pass mark (0.5 eV and 15%). On the 26 reactions by which the slabs' methods were checked, the mean absolute error was 0.72 eV (21% of the mean size) in ωB97M-V, 0.85 (25%) in ωB97M(2) and 0.32 (9.4%) in CCSD(T). On the 3 that burn ligands, the mean absolute error was 1.68 eV (2.7% of the mean size) in ωB97M-V, 1.68 (2.7%) in ωB97M(2) and 0.32 (2.1%) in CCSD(T) (on the 1 that gave a value). No scored case had Rh or Ir.", "enthalpy_at_25_°C_eV": {"CCSD(T)": 2.41, "ωB97M-V": 2.41, "ωB97M(2)": 2.69}}}, "doses": [{"dose": "NbCl5", "sum": "NbCl5(g) + 2 Si* → NbSi2(s) + 5 Cl*", "steps": [{"step": "NbCl5(g) → NbCl5*", "rev-vdW-DF2": [-2.58, 0.0, 3.7, 3.6, 3.6], "r²SCAN+rVV10": [-2.65, 0.0, 3.7, 3.6, 3.6], "optB88-vdW": [-2.44, 0.0, 3.7, 3.6, 3.6], "RPBE": [-0.85, 0.0, 3.7, 3.6, 3.6]}, {"step": "NbCl5* → NbCl4* + Cl*", "rev-vdW-DF2": [-0.66, 0.36, 9.4, 10.0, 10.5], "r²SCAN+rVV10": [-0.74, 0.08, 12.4, 12.5, 12.6], "optB88-vdW": [-0.6, 0.25, 10.5, 11.0, 11.3], "RPBE": [-0.67, 0.33, 9.7, 10.3, 10.8], "bonds_at_the_saddle": "Nb–Cl 3.46 Å", "log10_prefactor": 13.2}, {"step": "NbCl4* → NbCl3* + Cl*", "rev-vdW-DF2": [-0.73, 0.12, 11.5, 11.7, 11.9], "r²SCAN+rVV10": [-0.98, 0.17, 11.0, 11.3, 11.6], "optB88-vdW": [-0.77, 0.09, 11.9, 12.1, 12.2], "RPBE": [-0.77, 0.05, 12.3, 12.4, 12.5], "bonds_at_the_saddle": "Nb–Cl 3.67 Å", "log10_prefactor": 12.8}, {"step": "NbCl3* → NbCl2* + Cl*", "rev-vdW-DF2": [-0.12, 0.46, 8.0, 8.9, 9.5], "r²SCAN+rVV10": [0.03, 0.52, 7.4, 8.4, 9.0], "optB88-vdW": [-0.05, 0.44, 8.2, 9.1, 9.6], "RPBE": [0.25, 0.41, 8.6, 9.3, 9.9], "bonds_at_the_saddle": "Nb–Cl 3.23 Å", "log10_prefactor": 12.9}, {"step": "NbCl2* → NbCl* + Cl*", "rev-vdW-DF2": [-0.12, 0.34, 9.9, 10.5, 11.0], "r²SCAN+rVV10": [-0.27, 0.25, 10.8, 11.3, 11.6], "optB88-vdW": [-0.09, 0.31, 10.2, 10.7, 11.1], "RPBE": [-0.66, 0.0, 13.0, 13.1, 13.1], "bonds_at_the_saddle": "Nb–Cl 3.38 Å", "log10_prefactor": 13.5}, {"step": "NbCl* → Nb* + Cl*", "rev-vdW-DF2": [0.78, 1.2, -0.6, 1.6, 3.2], "r²SCAN+rVV10": [0.58, 1.29, -1.5, 0.9, 2.6], "optB88-vdW": [0.82, 1.22, -0.8, 1.4, 3.0], "RPBE": [1.02, 1.38, -2.5, 0.1, 1.9], "bonds_at_the_saddle": "Nb–Cl 3.40 Å", "log10_prefactor": 12.2}, {"step": "Nb* → Nb(s)", "reaction_energy_eV": {"rev-vdW-DF2": -0.3, "r²SCAN+rVV10": 0.05, "optB88-vdW": -0.34, "RPBE": -0.16}}, {"step": "1/2 Nb(s) + Si* → 1/2 NbSi2(s)", "times": "2", "reaction_energy_eV": {"rev-vdW-DF2": -0.68, "r²SCAN+rVV10": -0.78, "optB88-vdW": -0.56, "RPBE": -0.66}}]}, {"dose": "SiHCl3", "sum": "11/2 SiHCl3(g) + 5 Cl* → 7/2 SiCl4(g) + 11/2 HCl(g) + 2 SiCl*", "steps": [{"step": "SiHCl3(g) → SiHCl3*", "times": "11/2", "rev-vdW-DF2": [-0.4, 0.0, 4.8, 4.8, 4.7], "r²SCAN+rVV10": [-0.4, 0.0, 4.8, 4.8, 4.8], "optB88-vdW": [-0.5, 0.0, 4.8, 4.8, 4.8], "RPBE": [0.21, 0.21, -1.0, -0.3, 0.2]}, {"step": "SiHCl3* → SiCl3* + H*", "times": "11/2", "rev-vdW-DF2": [-0.94, 0.14, 10.8, 11.0, 11.1], "r²SCAN+rVV10": [-0.9, 0.14, 10.7, 10.9, 11.1], "optB88-vdW": [-0.79, 0.21, 10.0, 10.3, 10.6], "RPBE": [-0.47, 0.43, 7.7, 8.4, 8.9], "bonds_at_the_saddle": "Si–H 1.55 Å", "log10_prefactor": 12.2}, {"step": "SiCl3* → SiCl2* + Cl*", "times": "2", "rev-vdW-DF2": [-0.39, 0.12, 11.2, 11.4, 11.6], "r²SCAN+rVV10": [-0.5, 0.15, 10.9, 11.1, 11.3], "optB88-vdW": [-0.38, 0.15, 10.9, 11.1, 11.3], "RPBE": [-0.44, 0.2, 10.4, 10.8, 11.0], "bonds_at_the_saddle": "Cl–Si 2.42 Å", "log10_prefactor": 12.5}, {"step": "SiCl2* → SiCl* + Cl*", "times": "2", "rev-vdW-DF2": [-0.88, 0.21, 10.2, 10.6, 10.9], "r²SCAN+rVV10": [-0.96, 0.3, 9.2, 9.8, 10.2], "optB88-vdW": [-0.76, 0.31, 9.1, 9.7, 10.1], "RPBE": [-0.69, 0.27, 9.6, 10.1, 10.4], "bonds_at_the_saddle": "Si–Cl 2.34 Å", "log10_prefactor": 12.4}, {"step": "SiCl3* + Cl* → SiCl4*", "times": "7/2", "rev-vdW-DF2": [1.19, 1.64, -4.9, -1.8, 0.3], "r²SCAN+rVV10": [1.1, 1.64, -4.9, -1.8, 0.3], "optB88-vdW": [1.06, 1.55, -4.0, -1.1, 0.9], "RPBE": [0.57, 1.34, -1.7, 0.8, 2.6], "bonds_at_the_saddle": "Si–Cl 2.17 Å", "log10_prefactor": 12.6}, {"step": "SiCl4* → SiCl4(g)", "times": "7/2", "rev-vdW-DF2": [0.41, 0.41, 12.0, 12.5, 12.9], "r²SCAN+rVV10": [0.41, 0.41, 11.9, 12.5, 12.8], "optB88-vdW": [0.52, 0.52, 10.8, 11.6, 12.1], "RPBE": [-0.22, 0.0, 13.0, 13.1, 13.1], "log10_prefactor": 16.1}, {"step": "Cl* + H* → HCl*", "times": "11/2", "rev-vdW-DF2": [1.67, 1.72, -4.6, -1.4, 0.9], "r²SCAN+rVV10": [1.86, 1.88, -6.3, -2.8, -0.3], "optB88-vdW": [1.62, 1.7, -4.4, -1.2, 1.0], "RPBE": [1.36, 1.48, -2.0, 0.8, 2.7], "bonds_at_the_saddle": "Cl–H 1.36 Å", "log10_prefactor": 13.7}, {"step": "HCl* → HCl(g)", "times": "11/2", "rev-vdW-DF2": [0.23, 0.23, 11.8, 12.1, 12.3], "r²SCAN+rVV10": [0.23, 0.23, 11.9, 12.1, 12.3], "optB88-vdW": [0.27, 0.27, 11.4, 11.8, 12.0], "RPBE": [-0.02, 0.0, 13.0, 13.1, 13.1], "log10_prefactor": 14.1}]}, {"dose": "H2", "sum": "H2(g) + 2 SiCl* → 2 HCl(g) + 2 Si*", "steps": [{"step": "H2(g) → H2*", "rev-vdW-DF2": [-0.23, 0.0, 5.5, 5.3, 5.2], "r²SCAN+rVV10": [-0.3, 0.0, 5.8, 5.7, 5.7], "optB88-vdW": [-0.16, 0.0, 4.9, 4.8, 4.7], "RPBE": [-0.02, 0.0, 3.3, 3.5, 3.6]}, {"step": "SiCl* → Cl* + Si*", "times": "2", "rev-vdW-DF2": [-0.1, 0.69, 5.3, 6.6, 7.5], "r²SCAN+rVV10": [-0.1, 0.89, 3.1, 4.8, 5.9], "optB88-vdW": [-0.16, 0.71, 5.1, 6.4, 7.3], "RPBE": [0.0, 0.83, 3.8, 5.3, 6.4], "bonds_at_the_saddle": "Si–Cl 2.62 Å", "log10_prefactor": 12.6}, {"step": "H2* → 2 H*", "note": "Its top is the highest of several saddles.", "rev-vdW-DF2": [-0.68, 0.67, 6.6, 7.8, 8.7], "r²SCAN+rVV10": [-0.78, 0.73, 6.0, 7.3, 8.3], "optB88-vdW": [-0.68, 0.63, 7.0, 8.2, 9.1], "RPBE": [-0.61, 0.65, 6.8, 8.0, 8.9], "bonds_at_the_saddle": "H–H 0.77 Å", "log10_prefactor": 13.7}, {"step": "Cl* + H* → HCl*", "times": "2", "values": "as above"}, {"step": "HCl* → HCl(g)", "times": "2", "values": "as above"}]}]}, "competing_reactions": {"fastest_steps_of_each_reactant_and_ligand": {"NbCl5*": [{"step": "NbCl5* → NbCl4* + Cl*", "values": "as above"}, {"step": "NbCl5* + Si* → NbCl4* + SiCl*", "rev-vdW-DF2": [-0.55, 1.08, 0.7, 2.7, 4.1], "r²SCAN+rVV10": [-0.63, 1.04, 1.1, 3.1, 4.4], "optB88-vdW": [-0.44, 1.14, 0.0, 2.1, 3.6], "RPBE": [-0.67, 1.4, -2.7, -0.1, 1.7], "bonds_at_the_saddle": "Nb–Cl 2.63 Å, Cl–Si 2.56 Å", "log10_prefactor": 12.2}, {"step": "NbCl5* + SiCl3* → NbCl4* + SiCl4*", "note": "In DFT further bonds parted beyond its top.", "rev-vdW-DF2": [0.53, 1.33, -1.2, 1.3, 3.0], "r²SCAN+rVV10": [0.37, 1.18, 0.4, 2.6, 4.1], "optB88-vdW": [0.46, 1.2, 0.1, 2.4, 3.9], "RPBE": [-0.09, 1.53, -3.3, -0.5, 1.5], "bonds_at_the_saddle": "Nb–Cl 2.64 Å, Cl–Si 2.70 Å", "log10_prefactor": 13.0}, {"step": "NbCl5* → NbCl5(g)", "rev-vdW-DF2": [2.58, 2.58, -8.2, -3.6, -0.4], "r²SCAN+rVV10": [2.65, 2.65, -9.0, -4.3, -1.0], "optB88-vdW": [2.44, 2.44, -6.8, -2.4, 0.6], "RPBE": [0.85, 0.85, 10.1, 11.5, 12.5], "log10_prefactor": 19.0}], "SiHCl3*": [{"step": "SiHCl3* → SiHCl3(g)", "rev-vdW-DF2": [0.4, 0.4, 12.3, 12.8, 13.1], "r²SCAN+rVV10": [0.4, 0.4, 12.3, 12.8, 13.1], "optB88-vdW": [0.5, 0.5, 11.2, 11.9, 12.4], "RPBE": [-0.21, 0.0, 13.0, 13.1, 13.1], "log10_prefactor": 16.3}, {"step": "SiHCl3* → SiHCl2* + Cl*", "note": "Its top isn't a converged saddle, but is held where a learned potential's was.", "rev-vdW-DF2": [-1.12, 0.05, 11.6, 11.7, 11.7], "r²SCAN+rVV10": [-1.18, 0.03, 11.9, 11.9, 11.9], "optB88-vdW": [-0.98, 0.14, 10.7, 10.9, 11.1], "RPBE": [-0.65, 0.27, 9.3, 9.7, 10.1], "log10_prefactor": 12.1}, {"step": "SiHCl3* → SiCl3* + H*", "values": "as above"}], "H2*": [{"step": "H2* → H2(g)", "rev-vdW-DF2": [0.23, 0.23, 13.0, 13.1, 13.1], "r²SCAN+rVV10": [0.3, 0.3, 12.4, 12.8, 13.1], "optB88-vdW": [0.16, 0.16, 13.0, 13.1, 13.1], "RPBE": [0.02, 0.02, 13.0, 13.1, 13.1], "log10_prefactor": 15.1}, {"step": "H2* → 2 H*", "values": "as above"}, {"step": "H2* + Cl* → HCl* + H*", "rev-vdW-DF2": [0.99, 1.32, 0.0, 2.3, 4.0], "r²SCAN+rVV10": [1.07, 1.41, -1.0, 1.5, 3.3], "optB88-vdW": [0.94, 1.3, 0.3, 2.5, 4.1], "RPBE": [0.74, 1.21, 1.2, 3.3, 4.8], "bonds_at_the_saddle": "H–H 1.06 Å, H–Cl 1.52 Å", "log10_prefactor": 13.9}]}, "the_precursor_alone": {"about": "One dose and purge of the precursor on the clean face at 400 °C, in rev-vdW-DF2's simulation.", "gases_given_off_less_taken_up_per_nm2": {"NbCl4(g)": 63, "NbCl5(g)": -58, "SiCl4(g)": 5.4, "SiCl2(g)": 4.6, "Cl2(g)": 0.0065}, "left_on_each_nm2": {"Cl*": 6.9}, "one_of_its_routes": "NbCl5(g) → NbCl4(g) + Cl*", "steps": [{"step": "NbCl5(g) → NbCl5*", "values": "as above"}, {"step": "NbCl5* → NbCl4* + Cl*", "values": "as above"}, {"step": "NbCl4* → NbCl4(g)", "rev-vdW-DF2": [2.91, 2.91, -11.5, -6.3, -2.6], "r²SCAN+rVV10": [2.84, 2.84, -10.8, -5.7, -2.1], "optB88-vdW": [2.73, 2.73, -9.6, -4.7, -1.3], "RPBE": [1.24, 1.24, 6.2, 8.4, 9.8], "log10_prefactor": 19.3}]}, "by_thermodynamics": {"about": "Each reactant's most favourable overall reaction by itself or with the film, whatever its rate, among the calculated solids and this network's gases, by rev-vdW-DF2's free energy at 300 °C.", "NbCl5": {"reaction": "1.321 NbSi2(s) + NbCl5(g) → 0.4643 Nb5Si3(s) + 5/4 SiCl4(g)", "electronic energy, and free energy at 200, 300 and 400 °C with each gas at 1 bar, in eV": {"rev-vdW-DF2": [-0.49, -0.55, -0.56, -0.57], "r²SCAN+rVV10": [-0.76, -0.82, -0.83, -0.84], "optB88-vdW": [-0.53, -0.59, -0.6, -0.61], "RPBE": [-0.56, -0.62, -0.63, -0.64]}, "agreement": "The functionals agree on the sign at 300 °C, where they differ by up to 0.27 eV, or 41% of its mean size."}, "SiHCl3": {"reaction": "SiHCl3(g) → 1/4 Si(s) + 3/4 SiCl4(g) + 1/2 H2(g)", "electronic energy, and free energy at 200, 300 and 400 °C with each gas at 1 bar, in eV": {"rev-vdW-DF2": [-0.01, -0.08, -0.09, -0.1], "r²SCAN+rVV10": [0.0, -0.07, -0.08, -0.09], "optB88-vdW": [0.0, -0.06, -0.07, -0.09], "RPBE": [0.08, 0.01, 0.0, -0.01]}, "agreement": "The functionals disagree on the sign at 300 °C, where they differ by up to 0.09 eV."}, "H2": "none"}, "decomposition_in_the_gas": {"method": "Single points in Gaussian bases in our DFT code, on PBE0-D3(BJ) structures, for the single steps that a search with the learned potential OrbMol-v2 found likeliest. Saddles have transition-state theory's rates, and bonds that break without one a ceiling, from rejoining at every collision. The rates are for 10 Pa of the vapour in 100 Pa of N2, and are forward ones alone, so less is lost where the products rejoin. Surfaces, chains and routes of several steps aren't counted, and can be far faster. Against 5 measured rates of silanes' and aluminium alkyls' eliminations at high pressure, the rates were off by a mean factor of 18.1 in ωB97M-V, 19.8 in PBE0-D3(BJ) and 86.0 in r²SCAN-D4. As free-energy barriers, in ωB97M-V, 8 differences between them of over 0.2 eV (0.68 on average) were 29% off, and 100% had the right sign. So ωB97M-V missed our pass mark (tenfold, with differences under 50% off and 85% right in sign). No transition metal's rate was checked, nor the slowing at low pressure. These rates aren't in the simulation.", "NbCl5": {"fastest_at_400_°C": "NbCl5 → NbCl4 + Cl", "log10 of a ceiling on the calculated channels' forward rate per second at 200, 300 and 400 °C": {"ωB97M-V": [-11.9, -7.1, -3.9], "PBE0-D3(BJ)": [-13.6, -8.3, -4.9], "r²SCAN-D4": [-16.0, -10.3, -6.4], "ωB97M(2)": [-13.5, -8.3, -4.8], "CCSD(T)": [-12.8, -7.7, -4.4]}}, "SiHCl3": {"fastest_at_400_°C": "SiHCl3 → SiCl2 + HCl", "log10 of the calculated channels' forward rate per second at 200, 300 and 400 °C": {"ωB97M-V": [-18.0, -12.5, -8.6], "PBE0-D3(BJ)": [-16.2, -11.0, -7.4], "r²SCAN-D4": [-15.6, -10.5, -7.0], "ωB97M(2)": [-18.8, -13.1, -9.2], "CCSD(T)": [-18.4, -12.8, -8.9]}}, "H2": {"fastest_at_400_°C": "H2 → 2 H", "log10 of a ceiling on the calculated channels' forward rate per second at 200, 300 and 400 °C": {"ωB97M-V": [-39.8, -31.6, -25.8], "PBE0-D3(BJ)": [-38.0, -30.1, -24.5], "r²SCAN-D4": [-39.4, -31.3, -25.6], "ωB97M(2)": [-39.8, -31.6, -25.8], "CCSD(T)": [-40.2, -31.9, -26.1]}}}}, "simulated_growth": {"about": "Simulated every 25 °C. Growth is the metal's atoms a nm² in the last cycle, and counts from 0.15. It's unlimited, as in chemical vapour deposition, if it's over 30 or if a dose of the precursor by itself still deposits over a quarter as much after 200 to 1,900 s of it, on the shared steps, which lack any traps or routes that this cycle's add. That deposit may then still be changing, by tenfold or more. What one reactant deposits otherwise is named at about that share, and etching is a net loss of the metal. Such rates assume an endless supply of gas. Self-limited growth needn't be saturated, since the cycle may clear the residues that stop a reactant by itself. A window is where growth is self-limited, the metal's share of the deposit is within 9 at.% of the film's, the precursor doesn't go on depositing with its residues, and no foreign solid is named. One is named only if it's favoured at the end of every dose (in unlimited growth, of the precursor's), among the elements and the incomplete set of compounds, nearly all binary, that were calculated. The face also has to hold over one atom a nm² of each of its foreign elements, even if only in whole ligands, so a solid may be favoured within a window too. Of several, the one that gains most for each of its atoms is named, though another may be more stable. All four functionals put every checked deposition from a halide, a carbonyl or RuO4 too far uphill, by about half of its enthalpy's mean size, so a lack of growth, or etching, may be false even where they agree.", "doubt": "NbCl4 leaves as fast as its vapour pressure in the model allows at 50 °C in r²SCAN+rVV10; 100 to 125 °C in optB88-vdW. That rate is an upper bound, and the pressure can be several powers of ten off, so any etching, onset or end of growth there is unsure. In rev-vdW-DF2 at 225 to 400 °C a dose converts or removes nearly all of the main solid in the one layer within reach, so with a deeper reach it might go on. Near or below the simulated amounts of Cl* and Si*, DFT's layers rebuild the face or react, so their saturation is unsure, and a real face may go on reacting.", "rev-vdW-DF2": {"outcomes": {"50 °C": "no growth of NbSi2, with solid Nb3Cl8 favoured", "75 °C": "no growth of NbSi2, with solid Nb3Cl7 favoured", "100 to 125 °C": "no growth of NbSi2, with solid Nb3Cl8 favoured", "150 °C": "etching, with solid Nb3Cl8 favoured", "175 to 200 °C": "etching", "225 to 650 °C": "etching; a dose converts or removes nearly all of the main solid within reach, so the amounts may depend on that assumed depth"}, "°C": [100, 150, 200, 250, 300, 350, 400], "Nb in a cycle": [0, -0.25, -1.9, -5.0, -5.0, -5.0, -5.0], "Si in a cycle": [-0.009, -0.5, -3.8, -10, -10, -10, -10], "Nb from the precursor alone": [0, "etches all within reach", "etches all within reach", "etches all within reach", "etches all within reach", "etches all within reach", "etches all within reach"], "still_changing_in_the_last_cycle": "75 °C", "where_the_film_loses_almost_only_Si,_which_can't_last": "50 °C", "at_125_°C_where_the_cycles_give_no_growth": {"left_on_each_nm2": {"Cl*": 6.5, "SiCl3*": 2.1, "H*": 1.8, "SiCl*": 0.076}}}, "r²SCAN+rVV10": {"outcomes": {"50 to 150 °C": "no growth of NbSi2, with solid Nb3Cl8 favoured", "175 °C": "no growth of NbSi2", "200 to 225 °C": "etching", "250 to 650 °C": "etching; a dose converts or removes nearly all of the main solid within reach, so the amounts may depend on that assumed depth"}, "°C": [100, 150, 200, 250, 300, 350, 400], "Nb in a cycle": [0, -0.026, -0.55, -3.8, -5.0, -5.0, -5.0], "Si in a cycle": [0, -0.052, -1.1, -7.5, -10, -10, -10], "Nb from the precursor alone": [0, -0.0054, "etches all within reach", "etches all within reach", "etches all within reach", "etches all within reach", "etches all within reach"], "still_changing_in_the_last_cycle": "75 °C", "at_175_°C_where_the_cycles_give_no_growth": {"left_on_each_nm2": {"Cl*": 6.4, "H*": 2.2, "SiCl*": 0.17}}}, "optB88-vdW": {"outcomes": {"50 to 125 °C": "no growth of NbSi2, with solid Nb3Cl8 favoured", "150 °C": "etching, with solid Nb3Cl7 favoured", "175 to 200 °C": "etching", "225 to 650 °C": "etching; a dose converts or removes nearly all of the main solid within reach, so the amounts may depend on that assumed depth"}, "°C": [100, 150, 200, 250, 300, 350, 400], "Nb in a cycle": [0, -0.2, -2.3, -5.0, -5.0, -5.0, -5.0], "Si in a cycle": [0, -0.4, -4.6, -10, -10, -10, -10], "Nb from the precursor alone": [0, "etches all within reach", "etches all within reach", "etches all within reach", "etches all within reach", "etches all within reach", "etches all within reach"], "still_changing_in_the_last_cycle": "100 °C", "where_the_film_loses_almost_only_Si,_which_can't_last": "50 to 75 °C", "at_125_°C_where_the_cycles_give_no_growth": {"left_on_each_nm2": {"Cl*": 6.5, "H*": 0.99, "SiCl3*": 0.81, "SiCl*": 0.061}}}, "RPBE": {"outcomes": {"50 to 175 °C": "no growth of NbSi2", "200 to 650 °C": "etching"}, "°C": [100, 150, 200, 250, 300, 350, 400], "Nb in a cycle": [0, -0.024, -0.17, -0.67, -0.48, -0.57, -0.59], "Si in a cycle": [0, -0.048, -0.34, -1.3, -0.96, -1.1, -1.2], "Nb from the precursor alone": [0, -0.014, "etches all within reach", "etches all within reach", "etches all within reach", "etches all within reach", "etches all within reach"], "at_175_°C_where_the_cycles_give_no_growth": {"left_on_each_nm2": {"Cl*": 5.2, "SiCl*": 3.0, "H*": 0.34, "Si*": 0.29}}}, "rev-vdW-DF2, if every adsorbate crowds every other": {"50 °C": "no growth of NbSi2", "75 to 150 °C": "no growth of NbSi2, with solid Nb3Cl8 favoured", "175 to 200 °C": "no growth of NbSi2", "225 to 275 °C": "etching", "300 to 650 °C": "etching; a dose converts or removes nearly all of the main solid within reach, so the amounts may depend on that assumed depth"}, "rev-vdW-DF2, if a metal atom can join or leave the film with one halogen, as at a kink": {"50 to 75 °C": "no growth of NbSi2", "100 to 150 °C": "etching", "175 to 650 °C": "etching; a dose converts or removes nearly all of the main solid within reach, so the amounts may depend on that assumed depth"}}, "one_simulated_cycle": {"about": "Cycle 3 of rev-vdW-DF2's simulation at 400 °C, on each nm². Only the largest amounts are given.", "doses": [{"dose": "NbCl5", "gases_given_off_less_taken_up": {"NbCl4(g)": 68, "NbCl5(g)": -62, "SiCl2(g)": 7.4, "SiCl4(g)": 5.4, "Cl2(g)": 0.0065}, "left_after_its_purge": {"Cl*": 6.9}, "change_in_solids": {"NbSi2(s)": -5.0}}, {"dose": "SiHCl3", "gases_given_off_less_taken_up": {"SiHCl3(g)": -600, "SiCl2(g)": 350, "SiCl4(g)": 200, "HCl(g)": 200, "H2(g)": 160, "SiH2Cl2(g)": 44}, "left_after_its_purge": {"Cl*": 5.5, "SiCl*": 2.5, "Si*": 0.24}, "change_in_solids": {}}, {"dose": "H2", "gases_given_off_less_taken_up": {"HCl(g)": 7.3, "H2(g)": -3.6, "SiCl2(g)": 0.0084, "SiH2Cl2(g)": 0.0053}, "left_after_its_purge": {"Si*": 2.8, "Cl*": 0.69}, "change_in_solids": {}}]}, "simulated_window_up_to_400_°C": {"rev-vdW-DF2": "none", "r²SCAN+rVV10": "none", "optB88-vdW": "none", "RPBE": "none", "agreement": "No functional has one.", "rev-vdW-DF2, if every adsorbate crowds every other": "none", "rev-vdW-DF2, if a metal atom can join or leave the film with one halogen, as at a kink": "none"}}